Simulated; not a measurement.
{"formula": "BaSc2Te4", "space_group": "Pnma", "property": "point defect", "of": {"defect": "I on Te's site", "site": ["Te", "4c", 0.297, 0.25, 0.8502]}, "method": {"name": "r²SCAN+rVV10 supercell at one k-point, searched from several starting structures in PBEsol, corrected for its size, and set against HSE06's band edges", "program": "VASP 6.6.1, with our DFT code for the band edges and the permittivity, and pydefect 0.10.1 for the correction"}, "notes": ["Charges from +1 to −1 were calculated, in a supercell of 84 atoms whose images lie 12.9 Å apart. There, at one mean-value k-point, away from Γ, VASP relaxed twelve defect structures with PBEsol, and then, with r²SCAN+rVV10, the best at each charge that the defect held. A relaxation stops, often at its first step in the second functional, once it is predicted to gain under 4 meV more in the first or 8 meV in the second, and that gain is counted. One that runs out of steps may have up to 50 meV left. The size correction (after Kumagai and Oba) uses a static permittivity of 16 to 20 by axis. Of three sites it is on the one that is lowest at a charge of +1, by 0.02 and 0.06 eV in PBEsol. Its other charges were started only there, and on another site its levels may differ. Of the four sites that Te has, only three were calculated.", "Only the nearest neighbours are listed, so longer bonds may be left out.", "The remaining notes are on the crystal's structure and ground state.", "Without spin–orbit coupling, a narrow gap in r²SCAN+rVV10 of a compound of Sb, Te, Hg or Tl can be too wide as well as too narrow.", "With spin–orbit coupling a gap in r²SCAN+rVV10 is usually too narrow, so it needn't be nearer the real one than the gap without."], "caution": "Some of these results are doubtful; see the notes after them.", "structure": {"cell": {"a": 13.349, "b": 4.284, "c": 15.595}, "sites": [["Ba", "4c", 0.2374, 0.25, 0.1718], ["Sc", "4c", 0.0561, 0.25, 0.3904], ["Sc", "4c", 0.0804, 0.25, 0.9035], ["Te", "4c", 0.0882, 0.25, 0.5738], ["Te", "4c", 0.297, 0.25, 0.8502], ["Te", "4c", 0.3781, 0.25, 0.5264], ["Te", "4c", 0.4716, 0.25, 0.2845]], "relaxed_in": "r²SCAN+rVV10", "starting_structure": "a calculated one from the Materials Project"}, "values": {"host_band_gap_eV": 1.04, "stable_charges": [1, 0], "transition_levels": [{"charges": "+1/0", "above_valence_band_eV": 1.02, "below_conduction_band_eV": 0.02, "kind": "shallow donor"}], "formation_energy_with_fermi_level_at_valence_band_top_eV": {"+1": -0.4, "0": 0.62}, "formation_energy_with_fermi_level_in_mid_gap_eV": 0.12, "growth_for_these_energies": {"favours_the_defect": "most", "chemical_potentials_from_elements_at_0_K_eV": {"I": -1.93, "Te": -1.81}, "in_equilibrium_with": ["solid BaTe from the Materials Project", "solid BaI₂ from the Materials Project", "solid Sc₅Te₆ (structure by analogy)"]}}, "ground_state": {"method": "r²SCAN+rVV10", "program": "our DFT code", "energy_above_hull_meV_per_atom": 0, "magnetic_order": "none"}, "notes_on_the_results": {"notes": ["Aligned by the mean electrostatic potential, HSE06's valence-band top lies 0.18 eV below r²SCAN+rVV10's, and its conduction-band bottom 0.20 eV above r²SCAN+rVV10's, whose gap is 0.65 eV with the supercell's settings. These values leave out spin–orbit coupling, which narrows the ground state's gap by 0.22 eV. Unless it is said below, a deep level stays put while those edges move, so its depth changes by that edge's shift.", "The level (+1/0) is shallow: no deeper state of its electron was found by a search that began in PBEsol, and a hydrogen-like model with a calculated band mass of 0.5 free-electron masses binds it by roughly 0.021 eV.", "At a charge of +1, it has 3 Sc at 3.13 to 3.20 Å and 2 Ba at 3.62 Å, where Te had 3 Sc at 2.97 to 3.01 Å and 2 Ba at 3.54 Å.", "At a charge of −1 the extra electrons spread widely from each of the search's usual starting structures that settled in PBEsol, whose conduction band lies too low. So four distorted starting structures were relaxed again at a k-point where that band lies 0.35 eV higher. None gave a settled structure with those electrons localised in the gap. A DX centre isn't ruled out.", "I₂ is taken as no richer than at 1000 K and 1 bar, and all else is at 0 K. With the Fermi level less than 0.40 eV above the valence-band top its energy is below zero, so it would form until it had pushed the Fermi level back.", "The remaining notes are on the crystal's structure and ground state.", "The ground state's band edges weren't searched for again with spin–orbit coupling, so its gap with that may be too wide."], "on_the_method": {"known_error": "Twenty donors' levels were 0.15 eV from measured ones on average, but the seven deeper than 0.1 eV were 0.4 off and the worst 1.4; formation energies were 0.5 eV off for Schottky and Frenkel pairs, nearly all in halides, and a like calculation of neutral oxygen vacancies was 0.8 eV off."}}, "run_times": {"this_property": ["Our DFT code, r²SCAN single point, 2 runs (28 atoms): 23 s (12 k-points) and 91 s (60 k-points) on 4 vCPUs (Intel Xeon).", "Our DFT code, r²SCAN single point with band energies (28 atoms, 24 k-points, bands at 63 k-points): 4 s on one H100 GPU.", "Our DFT code, r²SCAN single point with band energies (28 atoms, 24 k-points, bands at 4 k-points): 67 s on 4 vCPUs (Intel Xeon Platinum 8375C).", "Our DFT code, HSE06 single point with band energies (28 atoms, 10 k-points, bands at 1 k-point): 4.8 min on 32 vCPUs (AMD EPYC).", "Our DFT code, r²SCAN single point with band energies (28 atoms, 24 k-points, bands at 4 k-points): 16 s on 16 vCPUs (AMD EPYC).", "Our DFT code, r²SCAN DFPT Γ-point phonons, permittivity and Born charges with their ground state (28 atoms, 60 k-points, further k-points of its own for the field's response): 9.6 min on 16 vCPUs (AMD EPYC).", "pydefect, finite-size charge corrections, 11 runs: 2 to 4 s each on 4 vCPUs (Intel Xeon), summing to 33 s.", "Its runs, timed or not, include those on the perfect crystal, and any on an element, but not those behind its hull of competing phases."]}}